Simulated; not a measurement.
{"reaction": "[Cu(C₃H₄N₂)₃(H₂O)₂]²⁺ + e⁻ ⇌ [Cu(C₃H₄N₂)₃]⁺ + 2 H₂O", "what": "Reduction of Cu(II) with 3 × imidazole, at a net charge of +2, to Cu(I), with no proton", "ligand": {"name": "imidazole", "as_a_neutral_molecule": "C₃H₄N₂", "SMILES_without_its_movable_protons,_and_with_its_donors_numbered": "c1c[n-:1]c[n:2]1"}, "about": "An equilibrium in water at 25 °C and infinite dilution, of the sort that decides what wet etches, cleans and polishes dissolve and keep in solution. A complex here has one central atom, and is given in its lowest form found, with whatever number of bound waters that has. Ions and ligands are crossed to fill series, so many of these species would really precipitate, polymerise or react further, or form too slowly to be seen, and none of that is considered.", "series": ["Reduction of M(II) with 3 × imidazole, at a net charge of +2, to M(I), with no proton", "Reduction of Cu(II) with 3 × L, at a net charge of +2, to Cu(I), with no proton", "Reduction of Cu(II) with n × imidazole, at a net charge of +2, to Cu(I), with no proton", "Reduction of Cu(II) with 3 × imidazole, at a net charge of q, to Cu(I), with no proton"], "method": {"solvent": "There are two models of the water, both inside a continuum. The fuller one gives each solute 12 explicit outer waters, beyond any that are bound to its centre. The other has no outer waters. The continuum has no hydrogen bonds, and hydrates small or highly charged ions too weakly, so without outer waters a reaction that neutralises charge is often too favourable by many powers of ten.", "structures": "The learned potential OrbMol-v2, with a cheap continuum and corrections from DFT, searched the number of bound waters, the donors, the protons' places, the shape and the conformation. The lowest forms were then relaxed in B3LYP-D4 by PySCF, in C-PCM water with SMD's radii, with def2-SVP on H to F, def2-TZVP on heavier atoms (less the main groups' f functions), and diffuse functions on N, chalcogens and halogens. They were ranked by their free energy in ωB97M-V, the main method, less 8 kJ/mol for each bound water, which is our estimate of its gain from outer waters. The lowest was given outer waters, as were any close second and any likely form with one or two more bound waters, which may last only among outer ones. The lowest of those was then taken, by that method and the potential's vibrations, or by DFT's own where those were in doubt. It's used in every method. The model with no outer waters uses the form from which that cluster was begun, which needn't be its own lowest. Except under its clusters, a species is described below as it is with no outer waters.", "outer_waters": "The learned potential searched about 250 arrangements of the outer waters on that form, and B3LYP-D4 relaxed the whole of the likeliest cluster in which the solute keeps its protons and ligands. Its vibrations are from one-sided differences of DFT's forces, less the potential's estimate of their anharmonic error. A solute X has the chemical potential of X(H₂O)₁₂, less that of (H₂O)₁₂ at a twelfth of the liquid's concentration. One minimum so stands for the liquid's many arrangements. Bound waters may come off as it relaxes, which leaves more than 12 outer ones, and those further ones are subtracted at water's own chemical potential. The solute's conformation isn't searched again among the waters, so it may keep an inner hydrogen bond that they would really open. A free ligand, or an ion with only water's ligands, usually has the mean of two or three independent searches. Any CCSD(T) value with outer waters is ωB97M-V's, plus what CCSD(T) changes in the reaction without them, in which each proton is for this counted as H₃O⁺ less H₂O. There is none if a species has another form among the waters.", "free_energies": "All methods share the terms for nuclear motion: a rigid rotor with B3LYP-D4's unscaled harmonic vibrations, from differences of its forces, with Grimme's free-rotor entropy for modes under about 100 cm⁻¹. Small imaginary wavenumbers, which waters' nearly free turns often give, count as real. The terms include the spin's multiplicity and the symmetry number, which for a complex and its clusters is that of its donors on the nearest ideal polyhedron, halved if it's chiral and its ligand isn't. A linear complex has the whole molecule's, if that is larger. Other forms, conformers and orbital degeneracy aren't counted. Solutes are at 1 mol/L, and water is the pure liquid.", "energies": "Final energies are single points by PySCF, in the def2-TZVPD basis with density fitting, in SMD's continuum of water at 25 °C, with SMD18's radii for Br and I and at least 2 Å for each metal. Elements past Kr have def2's scalar-relativistic core potentials, and there is no other relativity, no spin–orbit coupling and no counterpoise correction. The second continuum is C-PCM, with 1.2 times the van der Waals radii (1.32 Å for H, and at least 2.4 Å for metals) and no surface tensions. The values in a vacuum are on the same structures. There most ions with two or more negative charges don't bind their last electrons, which only the basis holds in. Open shells are unrestricted. Several fillings of the centre's open shell were tried where its levels lie close.", "water": "With outer waters, a water molecule's chemical potential is the step from (H₂O)₁₂ to (H₂O)₁₃, by the means of about 16 searches of each. Without them, it's that of one molecule in the continuum, at 55.34 mol/L.", "protons": "With outer waters, the proton's chemical potential is calculated, as the step from (H₂O)₁₂ to H⁺(H₂O)₁₂. Without them it isn't calculated: its hydration free energy is −1112.5 kJ/mol, which Tissandier and colleagues derived from measurements (as given by Kelly, Cramer and Truhlar, J. Phys. Chem. B 111, 408).", "electrons": "The electron is at the standard hydrogen electrode, with H₂ gas at 1 bar calculated in the same method.", "properties": "Charges, spins and Wiberg's bond orders are of ωB97M-V's orbitals in SMD, in intrinsic atomic orbitals that are built on the free atoms' Hartree–Fock orbitals. The frontier levels are that calculation's too, where the lowest empty one is often a diffuse state, and the dipole is about the centre of mass.", "tests": "Of 464 species that were searched again with twice the starts, 13 came out over 14 kJ/mol lower with outer waters, which is 2.5 powers of ten in a constant, and 13 as much higher. The largest fall was 25 kJ/mol. Of 925 searches of outer waters on ions that had several, 1 ended over 25 kJ/mol above their middle one, or the lower of two. Such a stray is left out, but wouldn't be noticed in a complex with a ligand, which nearly always has only one. In 189 reactions with no outer waters, ωB97M-V/def2-QZVPPD was 2.9 kJ/mol from the main method on average (4.2% of their free energies' mean size). In 189 reactions with no outer waters, ωB97M-V by Psi4 was 0.9 kJ/mol from the main method on average (1.3% of their free energies' mean size).", "runs": "The runs below include those on rival forms, whose warnings needn't apply to the forms that are used."}, "results": [{"model": "with 12 outer waters", "equation": "[Cu(C₃H₄N₂)₃(H₂O)₂]²⁺ + e⁻ ⇌ [Cu(C₃H₄N₂)₃]⁺ + 2 H₂O", "known_error": "Against 76 potentials that were measured, or follow from measured constants, ωB97M-V's values with 12 outer waters were 0.20 V off on average (34% of their mean size), with a mean error of +0.12. The other methods' average misses were: PBE0-D3(BJ) 0.19, r²SCAN-D4 0.31, CCSD(T) 0.08 (on 12). Between like-charged cases that differ only in the ion or the ligand, the 104 changes were off by 35% of their measured mean size, and 96% of the 83 of 0.2 V or more had the right sign. Within one oxidation state, the 46 changes were off by 14% of their measured mean size, and 100% of the 35 of 0.2 V or more had the right sign. The check of ωB97M-V, whose marks were 0.3 V, 50% and 85%, was passed. For the 13 with this case's charges, the mean error was +0.08, with a standard deviation of 0.17. For the 12 with this ion, the mean error was −0.09, with a standard deviation of 0.09. For the 2 with this ligand, the mean error was −0.08.", "scatter": "Independent searches of one solute's outer waters scatter by about 6 kJ/mol, which here is a standard deviation of about 0.08 in the value.", "standard potential against the hydrogen electrode, in V": {"ωB97M-V": 0.13, "PBE0-D3(BJ)": 0.21, "r²SCAN-D4": 0.03}, "agreement": "The 3 methods agree in sign, and span 0.18, or 138% of ωB97M-V's value. They share the structures and the model of the water, whose errors aren't in that spread."}, {"model": "with no outer waters", "equation": "[Cu(C₃H₄N₂)₃(H₂O)₂]²⁺ + e⁻ ⇌ [Cu(C₃H₄N₂)₃]⁺ + 2 H₂O", "known_error": "Against 76 potentials that were measured, or follow from measured constants, ωB97M-V's values with no outer waters were 0.47 V off on average (83% of their mean size), with a mean error of +0.43. The other methods' average misses were: PBE0-D3(BJ) 0.36, r²SCAN-D4 0.27, LC-ωPBE-D3(BJ) 0.44, CCSD(T) 0.29 (on 12). Between like-charged cases that differ only in the ion or the ligand, the 104 changes were off by 29% of their measured mean size, and 99% of the 83 of 0.2 V or more had the right sign. Within one oxidation state, the 46 changes were off by 18% of their measured mean size, and 100% of the 35 of 0.2 V or more had the right sign. The check of ωB97M-V, whose marks were 0.3 V, 50% and 85%, was missed. For the 13 with this case's charges, the mean error was +0.54, with a standard deviation of 0.17. For the 12 with this ion, the mean error was +0.38, with a standard deviation of 0.18. For the 2 with this ligand, the mean error was +0.56.", "standard potential against the hydrogen electrode, in V": {"ωB97M-V": 0.5, "PBE0-D3(BJ)": 0.33, "r²SCAN-D4": 0.17, "LC-ωPBE-D3(BJ)": 0.5}, "agreement": "The 4 methods agree in sign, and span 0.33, or 66% of ωB97M-V's value. They share the structures and the model of the water, whose errors aren't in that spread.", "in_another_continuum": {"ωB97M-V in C-PCM": 0.6}}], "free_energy's_parts_kJ_per_mol, with H₂ as the reductant": {"ωB97M-V energy in a vacuum": 728.0, "ωB97M-V SMD solvation": 414.3, "the protons' cited hydration": -1112.5, "B3LYP-D4 nuclear motion, with spin and symmetry": -78.3, "total with no outer waters": -48.5, "ωB97M-V change to the model with outer waters": 36.2, "total with 12 outer waters": -12.3}, "species": [{"species": "[Cu(C₃H₄N₂)₃(H₂O)₂]²⁺", "spin": "doublet", "spins_tried": ["doublet"], "ωB97M-V_⟨S²⟩": 0.752, "coordination_number": 5, "shape": "square pyramidal", "opposite_each_other": ["H₂O and ring N of C₃H₄N₂", "ring N of C₃H₄N₂ and ring N of C₃H₄N₂"], "bonds_to_the_centre": [{"donor": "ring N of C₃H₄N₂", "B3LYP-D4_lengths_Å": [1.986, 1.987, 2.004], "ωB97M-V_bond_orders": [0.24, 0.24, 0.26]}, {"donor": "H₂O", "B3LYP-D4_lengths_Å": [2.097, 2.324], "ωB97M-V_bond_orders": [0.14, 0.05]}], "ωB97M-V_charges_e": {"Cu": 1.36, "C₃H₄N₂, on average": 0.17, "H₂O, on average": 0.07}, "ωB97M-V_spin_on_the_centre": 0.71, "the_ligands'_movable_protons_are_on": {"ring N": 3}, "most_positive_proton": {"on": "O", "ωB97M-V_charge_e": 0.435, "B3LYP-D4_bond_length_Å": 0.971}, "ωB97M-V_levels_eV": {"highest filled": -9.268, "lowest empty": -0.486}, "ωB97M-V_dipole_D": 2.04, "ωB97M-V_SMD_solvation_energy_kJ_per_mol": -670.9, "B3LYP-D4_zero_point_energy_kJ_per_mol": 706.9, "symmetry_number": 1, "searched": {"relaxations by the learned potential": 264, "constitutions ranked by DFT": 7, "forms that DFT began to relax": 9}, "other_forms": [{"form": "[Cu(C₃H₄N₂)₃(H₂O)₃]²⁺", "spin": "doublet", "shape": "octahedral", "donors": {"ring N of C₃H₄N₂": 3, "H₂O": 3}, "the_ligands'_movable_protons_are_on": {"ring N": 3}, "free_energy_above_it_with_no_outer_waters_kJ_per_mol": {"ωB97M-V": 5.7, "PBE0-D3(BJ)": 9.6, "r²SCAN-D4": 6.7, "LC-ωPBE-D3(BJ)": 11.2}}, {"form": "[Cu(C₃H₄N₂)₃(H₂O)]²⁺", "spin": "doublet", "shape": "square planar", "donors": {"ring N of C₃H₄N₂": 3, "H₂O": 1}, "the_ligands'_movable_protons_are_on": {"ring N": 3}, "free_energy_above_it_with_no_outer_waters_kJ_per_mol": {"ωB97M-V": 12.2, "PBE0-D3(BJ)": 8.7, "r²SCAN-D4": 12.4, "LC-ωPBE-D3(BJ)": 7.1}}], "B3LYP-D4_harmonic_wavenumbers_cm⁻¹": "25 28 38 46 49 55 64 65 91 93 127 140 155 166 169 197 205 223 229 234 255 312 317 336 416 426 601 618 620 623 656 659 664 684 688 693 760 761 764 860 860 863 891 892 893 931 932 933 958 963 965 1075 1077 1078 1099 1100 1100 1140 1140 1143 1201 1206 1207 1283 1283 1283 1376 1377 1378 1459 1460 1460 1538 1541 1543 1577 1578 1581 1582 1583 3272 3276 3276 3287 3287 3290 3294 3295 3295 3595 3596 3597 3746 3764 3824 3841", "B3LYP-D4_atoms_Å": "Cu 0.000 0.000 0.000; C 1.356 -3.343 -2.086; C 0.666 -2.161 -1.993; N 0.851 -1.640 -0.726; C 1.632 -2.485 -0.064; N 1.955 -3.522 -0.859; H 1.473 -4.055 -2.898; H 0.056 -1.658 -2.739; H 1.968 -2.377 0.964; C -1.503 3.793 0.881; C -0.480 2.886 0.774; N -1.001 1.683 0.338; C -2.309 1.854 0.182; N -2.642 3.119 0.501; H -1.521 4.835 1.188; H 0.579 3.013 0.979; H -3.021 1.101 -0.145; C -2.625 -1.690 2.785; C -1.814 -0.685 2.323; N -1.285 -1.069 1.105; C -1.764 -2.277 0.832; N -2.579 -2.678 1.826; H -3.216 -1.788 3.691; H -1.577 0.272 2.778; H -1.547 -2.871 -0.052; O 1.516 0.291 1.737; O 1.233 1.109 -1.284; H 0.784 1.827 -1.761; H 1.073 0.700 2.497; H -3.584 3.506 0.465; H 2.548 -4.306 -0.591; H -3.075 -3.567 1.857; H 2.221 0.915 1.503; H 1.683 0.582 -1.965", "forms_compared_with_outer_waters": {"about": "Each is from its own search, and as DFT left it. Their free energies are by ωB97M-V and the learned potential's vibrations, and are unsure by about 10 kJ/mol. ", "forms": [{"form": "[Cu(C₃H₄N₂)₃(H₂O)₂]²⁺", "spin": "doublet", "shape": "square pyramidal", "donors": {"ring N of C₃H₄N₂": 3, "H₂O": 2}, "the_ligands'_movable_protons_are_on": {"ring N": 3}, "free_energy_kJ_per_mol": 0}, {"form": "[Cu(C₃H₄N₂)₃(H₂O)₃]²⁺", "spin": "doublet", "shape": "octahedral", "donors": {"ring N of C₃H₄N₂": 3, "H₂O": 3}, "the_ligands'_movable_protons_are_on": {"ring N": 3}, "free_energy_kJ_per_mol": 6}]}, "its_clusters_with_outer_waters": [{"hydrogen_bonds_given_to_the_outer_waters": 6, "hydrogen_bonds_taken_from_them": 1, "ωB97M-V_charge_on_them_e": 0.39, "B3LYP-D4_bonds_to_the_centre_Å": {"ring N of C₃H₄N₂": [1.996, 2.001, 2.011], "H₂O": [2.046, 2.348]}, "ωB97M-V_chemical_potential_less_that_with_no_outer_waters_kJ_per_mol": -13.7}], "the_first_cluster's_B3LYP-D4_atoms_Å": "Cu 0.000 0.000 0.000; C 0.397 -3.164 -2.711; C -0.197 -2.002 -2.280; N 0.356 -1.651 -1.065; C 1.257 -2.579 -0.766; N 1.308 -3.507 -1.738; H 0.250 -3.762 -3.606; H -0.967 -1.402 -2.757; H 1.874 -2.604 0.127; C -0.733 3.611 2.007; C -0.009 2.460 1.817; N -0.600 1.730 0.806; C -1.656 2.425 0.395; N -1.766 3.567 1.099; H -0.603 4.441 2.696; H 0.885 2.116 2.328; H -2.343 2.132 -0.396; C -1.362 -1.779 3.553; C -0.734 -0.774 2.861; N -0.752 -1.086 1.516; C -1.380 -2.254 1.401; N -1.763 -2.699 2.612; H -1.551 -1.917 4.615; H -0.279 0.138 3.236; H -1.567 -2.789 0.474; O 2.178 0.097 0.873; O 0.426 1.056 -1.700; H 0.748 1.973 -1.506; H 2.214 -0.256 1.774; H -2.509 4.286 0.977; H 1.975 -4.302 -1.751; H -2.273 -3.586 2.798; H 2.532 1.020 0.930; H 1.140 0.630 -2.241; O -6.213 4.330 1.400; H -6.154 3.362 1.388; H -6.522 4.544 2.295; O 5.093 -3.328 -0.727; H 5.953 -3.342 -1.178; H 5.311 -3.458 0.211; O 3.243 2.591 0.675; H 4.007 2.379 0.070; H 3.610 3.086 1.423; O 1.514 3.486 -1.221; H 2.085 3.314 -0.432; H 0.967 4.256 -1.003; O -3.774 5.507 0.845; H -4.655 5.100 1.025; H -3.853 5.903 -0.037; O 5.047 1.826 -1.181; H 4.826 0.868 -1.147; H 4.537 2.158 -1.957; O 3.998 -0.753 -1.032; H 4.372 -1.653 -0.906; H 3.370 -0.598 -0.289; O 3.318 2.638 -3.239; H 2.653 3.050 -2.648; H 2.985 1.727 -3.377; O 3.421 -5.371 -1.661; H 4.067 -4.723 -1.298; H 3.370 -6.077 -0.998; O 2.454 -0.044 -3.130; H 3.041 -0.425 -2.425; H 2.141 -0.793 -3.658; O -3.172 -5.079 3.079; H -2.710 -5.705 3.657; H -4.024 -4.885 3.539; O -5.560 -4.492 4.344; H -5.619 -3.553 4.584; H -6.328 -4.643 3.770"}, {"species": "[Cu(C₃H₄N₂)₃]⁺", "spin": "singlet", "coordination_number": 3, "shape": "trigonal planar", "bonds_to_the_centre": [{"donor": "ring N of C₃H₄N₂", "B3LYP-D4_lengths_Å": [2.001, 2.001, 2.005], "ωB97M-V_bond_orders": [0.18, 0.18, 0.18]}], "ωB97M-V_charges_e": {"Cu": 0.71, "C₃H₄N₂, on average": 0.1}, "the_ligands'_movable_protons_are_on": {"ring N": 3}, "most_positive_proton": {"on": "N", "ωB97M-V_charge_e": 0.372, "B3LYP-D4_bond_length_Å": 1.018}, "ωB97M-V_levels_eV": {"highest filled": -8.46, "lowest empty": 0.917}, "ωB97M-V_dipole_D": 1.42, "ωB97M-V_SMD_solvation_energy_kJ_per_mol": -195.1, "B3LYP-D4_zero_point_energy_kJ_per_mol": 574.8, "symmetry_number": 6, "searched": {"relaxations by the learned potential": 264, "constitutions ranked by DFT": 8, "forms that DFT began to relax": 9}, "B3LYP-D4_harmonic_wavenumbers_cm⁻¹": "13 20 32 34 47 49 95 97 130 167 167 171 182 233 236 613 613 614 655 656 658 684 685 686 763 765 765 852 852 853 890 892 893 931 931 932 952 953 955 1073 1074 1076 1098 1098 1100 1134 1135 1140 1190 1190 1192 1278 1280 1282 1369 1370 1370 1450 1450 1454 1525 1526 1528 1571 1571 1572 3264 3265 3266 3278 3278 3278 3288 3288 3288 3598 3599 3601", "B3LYP-D4_atoms_Å": "Cu 0.000 0.000 0.000; C -2.167 3.455 1.004; C -2.052 2.101 0.803; N -0.754 1.804 0.425; C -0.098 2.959 0.399; N -0.919 3.975 0.744; H -3.004 4.080 1.303; H -2.809 1.328 0.904; H 0.950 3.095 0.141; C 3.661 0.378 -2.028; C 2.475 0.873 -1.547; N 1.783 -0.139 -0.906; C 2.539 -1.228 -1.000; N 3.679 -0.952 -1.670; H 4.475 0.839 -2.581; H 2.076 1.882 -1.618; H 2.299 -2.212 -0.603; C -1.656 -3.817 0.565; C -0.744 -2.950 0.016; N -1.006 -1.667 0.464; C -2.059 -1.758 1.268; N -2.476 -3.040 1.353; H -1.793 -4.890 0.468; H 0.076 -3.162 -0.665; H -2.536 -0.935 1.796; H -0.654 4.956 0.800; H 4.422 -1.618 -1.872; H -3.264 -3.370 1.907", "its_clusters_with_outer_waters": [{"hydrogen_bonds_given_to_the_outer_waters": 3, "hydrogen_bonds_taken_from_them": 1, "ωB97M-V_charge_on_them_e": 0.14, "B3LYP-D4_bonds_to_the_centre_Å": {"ring N of C₃H₄N₂": [1.975, 2.003, 2.031]}, "ωB97M-V_chemical_potential_less_that_with_no_outer_waters_kJ_per_mol": -2.6}], "the_first_cluster's_B3LYP-D4_atoms_Å": "Cu 0.000 0.000 0.000; C -3.105 1.724 2.278; C -2.494 0.678 1.631; N -1.282 1.109 1.118; C -1.173 2.394 1.452; N -2.252 2.797 2.151; H -4.053 1.798 2.805; H -2.835 -0.346 1.504; H -0.334 3.043 1.210; C -0.907 -4.089 -0.534; C -0.610 -2.853 -1.065; N -0.569 -1.920 -0.046; C -0.835 -2.583 1.074; N -1.044 -3.890 0.819; H -1.031 -5.066 -0.994; H -0.431 -2.581 -2.103; H -0.870 -2.158 2.073; C 3.683 1.902 -0.333; C 2.307 1.955 -0.342; N 1.805 0.670 -0.438; C 2.861 -0.139 -0.485; N 4.006 0.568 -0.430; H 4.439 2.680 -0.273; H 1.655 2.824 -0.287; H 2.831 -1.224 -0.543; O 0.793 -0.161 3.073; H -2.409 3.751 2.524; H -1.243 -4.577 1.561; H 4.940 0.132 -0.358; H 0.297 -0.656 3.779; H 0.117 0.226 2.490; O 2.473 -3.793 -0.039; H 2.334 -3.236 0.768; H 1.665 -3.684 -0.565; O 4.851 -3.198 -1.255; H 3.965 -3.386 -0.854; H 4.657 -2.840 -2.135; O 2.291 -2.376 2.279; H 3.204 -2.045 2.445; H 1.720 -1.582 2.403; O -0.448 -1.706 4.918; H -1.342 -1.945 4.589; H 0.087 -2.518 4.768; O -1.434 -4.986 3.433; H -2.012 -4.221 3.634; H -0.538 -4.688 3.708; O 3.196 1.118 2.932; H 3.160 1.632 2.108; H 2.304 0.696 3.013; O 4.745 -1.128 2.641; H 5.213 -1.294 3.473; H 4.282 -0.261 2.765; O 6.144 -1.203 0.205; H 5.731 -1.226 1.096; H 5.713 -1.939 -0.291; O 1.067 -3.926 4.154; H 1.607 -3.439 3.479; H 1.700 -4.353 4.750; O 3.741 2.706 5.142; H 3.005 3.329 5.229; H 3.517 2.166 4.348; O -2.756 5.397 3.190; H -2.121 5.687 3.864; H -2.727 6.096 2.516; O -2.908 -2.575 3.866; H -3.710 -2.512 4.409; H -3.127 -2.122 3.036"}], "run_times": ["a search by a learned potential (OrbMol-v2, with a cheap continuum), with single points and forces by B3LYP-D4 in C-PCM water in PySCF, 2 runs (31 to 37 atoms): 913 to 1,150 s each on 16 vCPUs (AMD EPYC).", "relaxation of the likeliest forms by B3LYP-D4 in C-PCM water, in PySCF, 2 runs (31 to 37 atoms): 1,330 to 2,608 s each on 16 vCPUs (AMD EPYC).", "a search by a learned potential (OrbMol-v2, with a cheap continuum), with single points by B3LYP-D4 in C-PCM water in PySCF (3 atoms): 18 s on 8 vCPUs (AMD EPYC).", "relaxation of the likeliest forms by B3LYP-D4 in C-PCM water, in PySCF (3 atoms): 17 s on 4 vCPUs (AMD EPYC).", "vibrations by B3LYP-D4 in C-PCM water, in PySCF, 2 runs (2 to 3 atoms): 5 to 7 s each on 4 vCPUs (AMD EPYC).", "def2-TZVPD single points in PySCF, in four functionals in SMD water, and in ωB97M-V also in C-PCM and a vacuum, 2 runs (2 to 3 atoms): 5 to 11 s each on 4 vCPUs (AMD EPYC).", "def2-TZVPD single points in PySCF, in four functionals in SMD water, and in ωB97M-V also in C-PCM and a vacuum (37 atoms): 1,564 s on 16 vCPUs (AMD EPYC).", "def2-TZVPD single points in PySCF, in four functionals in SMD water, and in ωB97M-V also in C-PCM and a vacuum, 4 runs (28 to 34 atoms): 1,315 to 2,132 s each on 8 vCPUs (Intel Xeon).", "vibrations by B3LYP-D4 in C-PCM water, in PySCF, 5 runs (31 to 37 atoms): 656 to 1,555 s each on 32 vCPUs (AMD EPYC, Intel Xeon).", "a search of outer waters by a learned potential (OrbMol-v2, with a cheap continuum), 4 runs (64 to 73 atoms): 1,254 to 1,776 s each on 32 vCPUs (AMD EPYC).", "relaxation with outer waters by B3LYP-D4 in C-PCM water, in PySCF, 4 runs (64 to 73 atoms): 1,519 to 2,544 s each on 32 vCPUs (AMD EPYC, Intel Xeon).", "def2-TZVPD single points in PySCF, in three functionals in SMD water, 3 runs (67 to 73 atoms): 1,082 to 1,998 s each on 60 vCPUs (Intel Xeon).", "vibrations with outer waters by B3LYP-D4 in C-PCM water, in PySCF, 12 runs (67 to 70 atoms): 2,428 to 5,033 s each on 32 vCPUs (AMD EPYC, Intel Xeon).", "vibrations by B3LYP-D4 in C-PCM water, in PySCF (28 atoms): 981 s on 16 vCPUs (AMD EPYC).", "a search for forms with more bound waters by a learned potential (OrbMol-v2, with a cheap continuum), with single points by B3LYP-D4 in C-PCM water in PySCF (31 atoms): 114 s on 8 vCPUs (Intel Xeon).", "def2-TZVPD single points in PySCF, in three functionals in SMD water (64 atoms): 1,329 s on 32 vCPUs (AMD EPYC).", "relaxation by B3LYP-D4 in C-PCM water, in PySCF (2 atoms): 17 s on 4 vCPUs (AMD EPYC)."]}